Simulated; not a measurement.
{"formula": "Ag4CuF7", "space_group": "C2/m", "property": "lattice thermal conductivity", "of": {"temperature_K": 300}, "method": {"name": "harmonic phonons by finite displacements in r²SCAN", "program": "Our DFT code for the forces and phonopy 4.13 for the interpolation, with our own scripts for the force constants and sums", "known_error": "In our tests of r²SCAN, 11 of 136 crystals with a measured structure had an imaginary mode, and in 7 crystals whose lowest mode was at 20i to 73i cm⁻¹, VASP's lay within 9 cm⁻¹ of it."}, "notes": ["The electrons are smeared by 0.15 eV, which weakens any anomaly that comes from the Fermi surface.", "The k-points can move a metal's low modes far: in our tests a denser mesh raised one by half in one metal, and made a large imaginary one real in another.", "The spectrum is that of this magnetic state, and weak moments that the real metal lacks could hide an instability.", "Wavevectors q are in the reciprocal axes of the conventional cell.", "The remaining notes are on the crystal's structure and ground state.", "Without a U, r²SCAN can turn an insulating oxide or halide with moments into a metal.", "r²SCAN can give a metal moments that are too large, or that the real one lacks, and can choose the wrong order."], "caution": "Some of these results are doubtful; see the notes after them.", "structure": {"cell": {"a": 15.741, "b": 3.869, "c": 5.378, "beta": 101.81}, "sites": [["Ag", "4i", 0.3108, 0, 0.8368], ["Ag", "4i", 0.4085, 0, 0.4137], ["Cu", "2a", 0, 0, 0], ["F", "2b", 0, 0.5, 0], ["F", "4i", 0.1078, 0, 0.8853], ["F", "4i", 0.0659, 0, 0.3392], ["F", "4i", 0.2588, 0, 0.2766]], "relaxed_in": "r²SCAN", "starting_structure": "a calculated one from the Alexandria database"}, "values": {"conductivity_W_per_m_K": null}, "ground_state": {"method": "r²SCAN", "program": "our DFT code", "energy_above_hull_meV_per_atom": 37, "magnetic_order": "ferromagnetic", "kind_of_order_is_decided_in_this_method": false}, "notes_on_the_results": {"notes": ["No conductivity was calculated, since the Boltzmann equation needs every phonon to be real.", "There are imaginary modes at 3 of the 6 wavevectors that were calculated. The lowest calculated mode is 50i cm⁻¹ at q = (1/2, 1/2, 0). It has 59% of its kinetic energy on F and 41% on Ag. F moves furthest. So in r²SCAN the crystal would distort at 0 K, but that functional can invent such a mode in a magnetic metal. In our test it gave a stable ferromagnet (hcp Co) a mode of about 250i cm⁻¹ in two codes, where PBEsol has a real one at 266 cm⁻¹.", "The remaining notes are on the crystal's structure and ground state.", "The crystal's relaxation moved far from the starting structure.", "The magnetic order is undecided, since the lowest states are too close to rank with confidence."]}, "run_times": {"this_property": ["Our DFT code, r²SCAN single point, 172 runs (spin-polarised): from 25 s (12 atoms, 384 k-points) to 8.9 min (24 atoms, 432 k-points) on 16 vCPUs, summing to 8.0 h.", "phonopy, phonon spectrum and thermal properties from given force constants (12 atoms): 2 s on 4 vCPUs (AMD EPYC).", "phonopy, phonon density of states from given force constants (12 atoms): 2 s on 4 vCPUs (AMD EPYC).", "Together these used 129 vCPU-hours."]}}